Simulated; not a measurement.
{"formula": "C20H8Cl2N4O4", "space_group": "P2_1/c", "property": "band gap", "method": {"name": "HSE06, without phonons or spin–orbit coupling, but for the values that name the coupling", "program": "dft", "known_error": ""}, "notes": ["Coordinates of k are in the reciprocal axes of the conventional cell."], "structure": {"cell": {"a": 7.938, "b": 7.52, "c": 13.46, "beta": 93.8}, "sites": [["C", "4e", 0.0268, 0.2235, 0.1413], ["C", "4e", 0.0738, 0.0984, 0.6317], ["C", "4e", 0.1377, 0.1087, 0.1947], ["C", "4e", 0.1617, 0.0221, 0.9249], ["C", "4e", 0.2285, 0.0496, 0.6779], ["C", "4e", 0.2729, 0.7352, 0.9268], ["C", "4e", 0.2903, 0.1747, 0.2344], ["C", "4e", 0.3391, 0.0305, 0.9648], ["C", "4e", 0.4057, 0.6408, 0.4663], ["C", "4e", 0.4304, 0.1784, 0.9981], ["H", "4e", -0.0061, 0.0011, 0.5931], ["H", "4e", 0.1071, 0.5292, 0.7048], ["H", "4e", 0.3795, 0.087, 0.2744], ["H", "4e", 0.3789, 0.188, 0.4948], ["O", "4e", 0.0616, 0.1427, 0.9165], ["O", "4e", 0.2822, 0.576, 0.9177], ["N", "4e", 0.1285, 0.6593, 0.4007], ["N", "4e", 0.3371, 0.1552, 0.7272], ["Cl", "4e", 0.289, 0.6731, 0.1731]], "relaxed_in": "r²SCAN+rVV10", "starting_structure": "a measured one from the Crystallography Open Database"}, "values": {"band_gap_eV": 3.18, "gap_type": "indirect, but nearly direct", "valence_top_at": "zone-boundary point k = (0.5, 0, 0)", "conduction_bottom_at": "Γ", "least_direct_gap_eV": 3.21, "least_direct_gap_at": "Γ", "band_gap_with_spin_orbit_eV": 3.18}, "ground_state": {"method": "r²SCAN+rVV10", "program": "dft", "energy_above_hull_meV_per_atom": 281, "band_gap_eV": 2.42, "magnetic_order": "none"}, "notes_on_the_results": {"notes": ["Spin–orbit coupling doesn't change the gap in r²SCAN on this structure, and so is taken not to change HSE06's.", "The remaining notes are on the crystal's structure and ground state.", "Its volume ends 6% smaller and its cell's c ends 6% shorter than in the measured structure from which it began. The calculation leaves out thermal and zero-point expansion."]}, "run_times": {"this_property": ["HSE06 single point with band energies (76 atoms, 12 k-points, bands at 7 k-points): 30 s on 32 vCPUs (AMD EPYC).", "r²SCAN single point, 2 runs (76 atoms): 5 s (12 k-points) and 12 s (60 k-points) on 16 vCPUs (AMD EPYC).", "r²SCAN single point with band energies, 2 runs (76 atoms, 12 k-points): 16 s (bands at 10 k-points) and 19 s (bands at 26 k-points) on 16 vCPUs (Intel Xeon).", "r²SCAN+SOC single point with band energies (76 atoms, 12 k-points, with a search for the band edges over many further k-points): 38 s on 16 vCPUs (Intel Xeon).", "Together these used 40 vCPU-minutes.", "Of these, the runs added for a study of the band edges with spin–orbit coupling (methods run: r²SCAN, r²SCAN+SOC) used 24 vCPU-minutes.", "A calculation may also rest on runs that weren't added for it."]}}